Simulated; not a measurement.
{"step": "CH3CH2CH2CH* → CH3CH2CH2C* + H*", "face": "θ-CuAl₂(101)", "about": "Part of a network of reactions for the thermal atomic layer deposition of CuAl2 on itself. The slab was cut from the crystal at rev-vdW-DF2's lattice (a = 6.044, c = 4.870 Å), and is 6.3 Å thick, with its lowest 42% of atoms held and Al and Cu outermost. In rev-vdW-DF2 its surface energy is 20% above that of the lowest face that was tried, (001), at chemical potentials midway between those of the film's equilibria with its two neighbouring solids. In rev-vdW-DF2's tests of this slab with Cl, CO and an adatom, a finer k-mesh than the energies' moved an energy of adsorption by up to 0.03 eV (2.5%), a wider cell (where the site was the same) by 0.01 eV (1.1%), and more held layers by 0.11 eV (10.4%), where the percentages are of those energies' mean size. By rev-vdW-DF2's static energies this ending would take up more Al even at the film's Al-poor limit, so a lone fragment here binds to a face that would probably be partly covered. The film is taken to be this form of the crystal, though it may grow in another, or be amorphous.", "method": "Plane-wave PAW DFT in our DFT code. rev-vdW-DF2 made the structures and vibrations, from starts that learned potentials proposed, and r²SCAN+rVV10, optB88-vdW and RPBE are single points on those structures. optB88-vdW is close kin to rev-vdW-DF2, so their agreement shows little, and RPBE has no dispersion, so it binds large fragments too weakly. A star marks what is adsorbed. Each fragment is alone in its cell on a clean face, where a film that grows is crowded and rough. Energies are electronic, with no zero-point energy unless they say so. The slab is Al48Cu24, with its lowest 30 atoms held, in a cell of 1.41 nm² by 25 Å, with a dipole correction. Its k-mesh is 2×2 shifted for structures and 3×3 shifted for energies, which are extrapolated from a Gaussian smearing of 0.2 eV. Each energy had a search for lower electronic states. rev-vdW-DF2's also tested for a magnet, and the other methods have spin only where it found one. Wavenumbers are with the slab held still, so by the reduced mass the stretch of a bond to one of its atoms is too low, by up to about half where that atom is much the lighter. Reactants and products are each at their lowest found, and apart, from runs that aren't among those timed here. Atoms count as bonded within 1.22 times the sum of their covalent radii plus 0.1 Å, and hollows of different stacking aren't told apart.", "search": "The learned potential PET-MAD began 18 scans and 40 guesses with the bonds half made, and refined the lowest, which it also tried at 24 other places. Another learned potential climbed from 32 copies of the lowest tops. DFT tried 3 of the lowest paths, and a lower one may exist. Moves between sites and conformers are taken to be faster than the step. One calculator jumped between all these structures, which is the likely cause of any warning on its trajectory's energy.", "known_errors": ["Against 15 barriers of small molecules on Ru, Rh, Ir and NiAl, derived from measurements (three are those of functionals that match molecular beams, one of them RPBE), the mean absolute error was 0.41 eV (46% of the mean size) in rev-vdW-DF2, 0.50 (55%) in r²SCAN+rVV10, 0.35 (39%) in optB88-vdW and 0.16 (18%) in RPBE. On average rev-vdW-DF2 put the 7 from the gas 0.56 eV (77%) too low, the 5 splittings on the surface 0.29 eV (31%) too low and the 3 recombinations 0.28 eV (22%) too high. In rev-vdW-DF2, 29 differences between them of over 0.2 eV (0.87 on average) were 58% off, and 86% had the right sign. So rev-vdW-DF2 missed our pass mark (0.2 eV and 25%, with differences under 50% off and 85% right in sign). RPBE met it. Trends between faces are barely tested. No measured case had a halogen, a precursor or a large ligand, or was on Mo or a silicide.", "A random 162 steps were searched again on PET-MAD alone, about three times as hard and from another seed. In rev-vdW-DF2 its top was over 0.1 eV lower (about 14% of a typical barrier) in 24, and that much higher in 11. Only 10 of the lower ones were converged saddles that lead to the products, and those were at most 0.5 eV lower.", "As a test of the program alone, VASP made r²SCAN+rVV10 single points on the same structures for 1099 steps of smaller fragments without spin. Its barriers differed from our DFT code's by a mean 0.004 eV (0.6% of their mean size), and by at most 0.03."], "outcome": "The top is a saddle that was converged on DFT's forces, with a negative curvature along its mode. DFT relaxations from its two sides gave the structures before and after it. Those could stop at 0.05 eV/Å, so either may be a shelf and no true minimum.", "top_above_the_reactants_eV": {"rev-vdW-DF2": 1.14, "r²SCAN+rVV10": 1.08, "optB88-vdW": 1.19, "RPBE": 1.22, "range": "0.14 eV, 12% of their mean size (0.11 eV without RPBE)"}, "reaction_energy_eV": {"rev-vdW-DF2": 0.41, "r²SCAN+rVV10": 0.32, "optB88-vdW": 0.4, "RPBE": 0.46, "range": "0.14 eV, 35% of their mean size (0.09 eV without RPBE)", "signs": "agree"}, "rates": {"about": "By transition-state theory, at kT/h over the highest in free energy of the top and the two sides, with no tunnelling, diffusion or count of equivalent paths. Where two fragments meet, a constant is per site, and is to be multiplied by both coverages. The adsorbate's atoms vibrate harmonically on a rigid slab, with imaginary modes and those under 50 cm⁻¹ raised to that, which understates the entropy of what is loosely bound.", "°C": [200, 300, 400], "forward": {"rev-vdW-DF2_zero_point_change_to_the_top_eV": -0.13, "rev-vdW-DF2_prefactor_over_the_top_at_300_°C_per_s": "5.3e+12", "log10_rate_constant_per_s": {"rev-vdW-DF2": [1.9, 3.9, 5.2], "r²SCAN+rVV10": [2.5, 4.3, 5.6], "optB88-vdW": [1.4, 3.5, 4.9], "RPBE": [1.1, 3.1, 4.6], "range": [1.4, 1.2, 1.0], "range_without_RPBE": [1.1, 0.8, 0.7]}}, "backward": {"rev-vdW-DF2_zero_point_change_to_the_top_eV": -0.02, "rev-vdW-DF2_prefactor_over_the_top_at_300_°C_per_s": "8.3e+12", "log10_rate_constant_per_s": {"rev-vdW-DF2": [5.3, 6.7, 7.6], "r²SCAN+rVV10": [5.0, 6.4, 7.4], "optB88-vdW": [4.7, 6.2, 7.2], "RPBE": [5.0, 6.4, 7.4], "range": [0.6, 0.5, 0.4], "range_without_RPBE": [0.6, 0.5, 0.4]}}}, "in_rev-vdW-DF2": {"apart": {"CH3CH2CH2CH*": "C to 2 Al and 1 Cu", "CH3CH2CH2C*": "C to 2 Al and 1 Cu", "H*": "H to 1 Al and 1 Cu"}, "along_the_path": {"before": {"eV_against_the_top_on_the_structures_mesh": -0.7, "parting_C1–H2_Å": 1.13, "bonded": "C to 2 Al and 1 Cu"}, "top": {"eV_against_the_top_on_the_structures_mesh": 0.0, "parting_C1–H2_Å": 1.74, "bonded": "C to 2 Al and 1 Cu; H to 1 Cu"}, "after": {"eV_against_the_top_on_the_structures_mesh": -0.61, "parting_C1–H2_Å": 2.82, "bonded": "C to 2 Al and 1 Cu; H to 1 Al and 1 Cu"}}, "at_the_top": {"bonds_to_the_slab_Å": {"C1–Al(s)": [2.0, 2.01], "C1–Cu(s)": [2.03], "H2–Cu(s)": [1.53]}, "own_bonds_Å": {"C1–C3": 1.52, "C3–C6": 1.54, "C6–C9": 1.53}, "bader_charge_e": -1.53, "bader_charges_e": {"C1": -1.45, "C3": 0.07, "C6": 0.06, "C9": 0.02}, "work_function_eV": {"clean": 4.6, "with_it": 4.27}, "d_band_centre_of_the_bonded_atoms_when_clean_eV": -3.3, "largest_move_of_a_slab_atom_Å": 0.24, "wavenumbers_cm-1": "953i 43 58 107 152 204 269 326 391 414 480 593 750 833 860 976 1040 1054 1075 1206 1238 1291 1324 1355 1411 1423 1436 1446 1794 2884 2902 2908 2925 2953 2974 3003", "structure_Å": "C1 0.00 0.00 0.90; H2 -0.60 1.63 1.03; C3 -0.20 -0.15 2.40; H4 -1.26 0.02 2.67; H5 0.01 -1.21 2.66; C6 0.67 0.76 3.29; H7 0.40 0.57 4.34; H8 0.41 1.81 3.08; C9 2.18 0.57 3.12; H10 2.47 -0.49 3.25; H11 2.53 0.89 2.12; H12 2.74 1.17 3.85; Al(s) -1.02 -0.99 -0.52; Cu(s) 0.14 1.61 -0.31; Al(s) 1.70 -0.46 -0.04"}}, "run_times": ["a search for a fragment's poses with the learned potential PET-MAD (84 atoms): 612 s on 16 vCPUs (Intel Xeon).", "a search for a step's saddles with the learned potential PET-MAD (84 atoms): 427 s on 16 vCPUs (AMD EPYC).", "rev-vdW-DF2 search for a saddle and its ends in our DFT code, with the learned potential PET-MAD choosing the steps (84 atoms): 632 s on 16 vCPUs (Intel Xeon).", "rev-vdW-DF2 relaxation of a slab in our DFT code (72 atoms): 53 s on 16 vCPUs (Intel Xeon).", "rev-vdW-DF2 single point on a slab in our DFT code, with a search for lower electronic states, 3 runs (72 to 84 atoms): 18 to 295 s each on 16 vCPUs (AMD EPYC, Intel Xeon).", "r²SCAN+rVV10 single point on a slab in our DFT code, with a search for lower electronic states, 2 runs (72 to 84 atoms): 172 to 322 s each on 16 vCPUs (Intel Xeon).", "optB88-vdW single point on a slab in our DFT code, with a search for lower electronic states, 2 runs (72 to 84 atoms): 32 to 77 s each on 16 vCPUs (Intel Xeon).", "RPBE single point on a slab in our DFT code, with a search for lower electronic states, 2 runs (72 to 84 atoms): 27 to 120 s each on 16 vCPUs (AMD EPYC, Intel Xeon).", "searches for saddles and their ends with a learned potential, and not DFT (84 atoms): 17 s on one shared H100.", "rev-vdW-DF2 force constants of an adsorbate by finite differences in our DFT code, 2 runs (84 atoms): 574 to 601 s each on 16 vCPUs (AMD EPYC)."]}